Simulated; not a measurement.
{"formula": "Sr3CaMn2FeO10", "space_group": "I4mm", "property": "magnetic ground state among collinear orders", "method": {"name": "r²SCAN+U (U = 1.7 eV on Mn and 2.5 eV on Fe)", "program": "dft", "known_error": "On oxides and halides with a U in our tests, it told rightly whether a magnet has a net moment or is an antiferromagnet in 158 of 184, missed measured ordered moments by 0.3 μB on average, and gave an order to 10 of 11 that really have none. Its competing phases and elements may have used any of our builds. Put on one zero, their energies agreed within 0.13 meV per atom in nine of ten, but about one magnetic run in fifty ended in another state."}, "notes": ["The moments are spins alone, and a site's is that within a sphere whose radius is about 0.4 of its atom's shortest bond.", "A label such as Mn1 counts that element's sites, in the structure's order.", "The polarisation is averaged over about 0.1 eV."], "caution": "Some of these results are doubtful; see the notes after them.", "structure": {"cell": {"a": 3.802, "c": 27.574}, "sites": [["Sr", "2a", 0, 0, 0], ["Sr", "2a", 0, 0, 0.134], ["Sr", "2a", 0, 0, 0.4023], ["Ca", "2a", 0, 0, 0.2701], ["Mn", "2a", 0, 0, 0.5624], ["Mn", "2a", 0, 0, 0.8401], ["Fe", "2a", 0, 0, 0.7032], ["O", "2a", 0, 0, 0.4935], ["O", "2a", 0, 0, 0.6334], ["O", "2a", 0, 0, 0.7714], ["O", "2a", 0, 0, 0.909], ["O", "4b", 0, 0.5, 0.0639], ["O", "4b", 0, 0.5, 0.2044], ["O", "4b", 0, 0.5, 0.3377]], "relaxed_in": "r²SCAN+U (U = 1.7 eV on Mn and 2.5 eV on Fe)", "starting_structure": "a calculated one from the Materials Project"}, "values": {"magnetic_order": "ferromagnetic", "kind_of_order_is_decided_in_this_method": false, "net_moment_μB_per_formula_unit": 10.0, "magnetisation_T": 0.58, "site_moments_μB": {"Mn1": 2.65, "Mn2": 2.63, "Fe": 3.38, "O2": 0.04, "O3": 0.05, "O6": 0.05}, "spin_polarisation_at_fermi_level_percent": 100, "whole_band_gap_of_the_insulating_spin_eV": 1.14, "list_of_orders": [{"order": "parallel spins", "energy_meV_per_magnetic_atom": 0}, {"order": "spins opposed in none of the Fe–Mn2 pairs at 3.78 Å, none of the Mn1–Mn1 pairs at 3.80 Å, none of the Mn2–Mn2 pairs at 3.80 Å, none of the Fe–Mn1 pairs at 3.88 Å and all of the Mn1–Mn2 pairs at 6.69 Å", "energy_meV_per_magnetic_atom": 0.5}, {"order": "spins opposed in all of the Fe–Mn2 pairs at 3.78 Å, none of the Mn1–Mn1 pairs at 3.80 Å, none of the Mn2–Mn2 pairs at 3.80 Å, none of the Fe–Mn1 pairs at 3.88 Å and none of the Mn1–Mn2 pairs at 6.69 Å", "energy_meV_per_magnetic_atom": 5.3}, {"order": "Fe opposed to Mn (spins opposed in all of the Fe–Mn2 pairs at 3.78 Å, none of the Mn1–Mn1 pairs at 3.80 Å, none of the Mn2–Mn2 pairs at 3.80 Å, all of the Fe–Mn1 pairs at 3.88 Å and none of the Mn1–Mn2 pairs at 6.69 Å)", "energy_meV_per_magnetic_atom": 12.2}, {"order": "spins opposed in all of the Fe–Mn2 pairs at 3.78 Å, all of the Mn1–Mn1 pairs at 3.80 Å, all of the Mn2–Mn2 pairs at 3.80 Å, all of the Fe–Mn1 pairs at 3.88 Å and half of the Mn1–Mn2 pairs at 6.69 Å", "energy_meV_per_magnetic_atom": 88}]}, "ground_state": {"method": "r²SCAN+U", "program": "dft", "energy_above_hull_meV_per_atom": 41}, "notes_on_the_results": {"notes": ["By their coarse meshes of k-points, the list's energies can be several meV off.", "Another structure of this formula, one from the Materials Project in space group I4mm too but with its atoms arranged differently, lies 13 meV per atom below the crystal.", "The magnetic order is undecided, since the lowest states are too close to rank with confidence. One of them has opposed spins and no net moment, and the values are for another. The pairs that O bridges at over 140° are Fe–O–Mn at 3.78 Å (180°) and 3.88 Å (180°); Fe–O–Fe at 3.80 Å (178°); and Mn–O–Mn at 3.80 Å (176 to 177°).", "This is the lowest state found from 23 collinear starts. The list's distances and energies, per Mn or Fe atom, are from rougher runs with fewer k-points, on the structure relaxed from parallel spins. With the full k-points, and relaxed only where that promised a gain, the best other state lies 0.8 meV per Mn or Fe atom higher. The list leaves out further states, from +5.6 up.", "The Fe ions lie on a symmetry axis and, by a rough count from the net moment, may have their d level partly filled, and no run started from a Jahn–Teller distortion that alternates from ion to ion. So r²SCAN+U could have missed a gap that needs such a distortion, or an order of the orbitals or charges.", "The electrons with a U may settle in several states, and this is the lowest that a search found in this cell.", "It is a half-metal, with its gap in the minority spin.", "The crystal comes out as a metal with its U, which suits insulators: a U favours moments, and an order of charges or orbitals that would open a gap can be missed."]}}